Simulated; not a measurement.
{"formula": "Bi2In3S7", "space_group": "Cmc2_1", "property": "Bader charges", "method": {"name": "r²SCAN+rVV10, with Bader's analysis of the density", "program": "our DFT code", "known_error": "In our tests on over 100 crystals, our DFT code's and VASP's mean charges of an element differed by 0.01 e in the median, and by about 0.3 e at most, in perchlorates, where our DFT code's match a calculation with all the electrons."}, "notes": ["Sites are numbered by element in the order of the structure's list, and are given only where an element's atoms differ by 0.05 e or more.", "A Bader charge is not an oxidation state: in a salt it's usually smaller, and in an alloy it also counts how the atoms share the space.", "Our own script averages the atoms' charges, and gives any maximum of the density on a bond between two like atoms of a non-metal or metalloid to those atoms.", "Electrons between the atoms, as in an electride, count as an atom's unless the density has a maximum there.", "The values leave out spin–orbit coupling."], "structure": {"cell": {"a": 24.156, "b": 6.8, "c": 7.163}, "sites": [["Bi", "8b", 0.1071, 0.2455, 0], ["In", "4a", 0, 0.2125, 0.4785], ["In", "8b", 0.1979, 0.2468, 0.4298], ["S", "4a", 0, 0.1252, 0.8241], ["S", "8b", 0.0865, 0.3797, 0.3722], ["S", "8b", 0.1591, 0.0526, 0.7179], ["S", "8b", 0.2094, 0.3998, 0.0768]], "relaxed_in": "r²SCAN+rVV10", "starting_structure": "a calculated one from the Alexandria database"}, "values": {"mean_charges_e": {"Bi": 1.37, "In": 1.29, "S": -0.94}, "charges_of_unlike_sites_e": {"In1": 1.24, "In2": 1.32, "S1": -0.98, "S2": -0.96, "S3": -0.94, "S4": -0.91}, "mean_basin_volumes_Å3": {"Bi": 22.9, "In": 18.3, "S": 27.6}}, "ground_state": {"method": "r²SCAN+rVV10", "program": "our DFT code", "energy_above_hull_meV_per_atom": 125, "magnetic_order": "none"}, "notes_on_the_results": {"notes": ["The remaining notes are on the crystal's structure and ground state.", "The ground state's Fermi level lies about 0.8 eV above a gap of about 1.0 eV, with 2 electrons between them for every 24 atoms."]}, "run_times": {"this_property": ["Our DFT code, r²SCAN+rVV10 single point with Bader charges (24 atoms, 200 k-points): 63 s on 16 vCPUs (Intel Xeon)."]}}